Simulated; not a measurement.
{"title": "Ligand swap with a co-reactant, on α-cristobalite SiO₂(101) with 4.9 single silanols per nm²: first MoCl₅ binds at O–H and loses Cl as HCl; and in this step AlEt₃ monomer swaps Et for the grafted group's Cl", "sort": "ligand swap with a co-reactant", "process": "Steps of this sort occur in a co-reactant's half-cycle of atomic layer deposition. These molecules and this surface are one of many combinations that were calculated for comparison, and need not be a working process.", "equation": "O–MoCl₄* + AlEt₃ → O–MoEtCl₃* + AlEt₂Cl", "notation": "A star marks what is bound to the surface. The atoms before a grafted atom count the surface's hydrogens that its ligands have taken, and it may be bonded to more. Et is ethyl. AlEt₃ arrives as a monomer. Such compounds can form dimers or chains, and the energies leave out what it takes to part those.", "surface": "α-cristobalite SiO₂(101) with 4.9 single silanols per nm², carrying the product of O–H* + MoCl₅ → O–MoCl₄* + HCl. Its Mo atom is bonded to one O of the face's own", "molecules": ["MoCl₅, molybdenum pentachloride", "AlEt₃, triethylaluminium"], "series": [{"series": "on α-cristobalite SiO₂(101) with 4.9 single silanols per nm²: first MCl₅ binds at O–H and loses Cl as HCl; and in this step AlEt₃ monomer swaps Et for the grafted group's Cl", "what_changes": "the central atom M", "here": "Mo"}, {"series": "on α-cristobalite SiO₂(101) with 4.9 single silanols per nm²: first a precursor of Mo binds at O–H and loses Cl as HCl; and in this step AlEt₃ monomer swaps Et for the grafted group's Cl", "what_changes": "the rest of the precursor", "here": "MoCl₅"}, {"series": "on α-cristobalite SiO₂(101) with 4.9 single silanols per nm²: first MoCl₅ binds at O–H and loses Cl as HCl; and in this step a molecule swaps Et for the grafted group's Cl", "what_changes": "the molecule", "here": "AlEt₃ monomer"}], "method": {"slab": "The slab was cut from the bulk crystal, with two sheets of tetrahedra. Its lowest layers are held at the bulk's places, and their cut bonds are capped with H. Its top was annealed with the learned potential PET-MAD-S 1.6, and r²SCAN+rVV10 then chose among several forms. The cell has r²SCAN+rVV10's own lattice constants. For this record DFT relaxed all but the 40 held atoms of the slab's 116 (MoSi₃₂H₁₅O₆₄Cl₄), in a periodic cell of 12.86 by 12.86 Å at 99° (1.63 nm²) that is 30 Å high.", "dft": "Plane-wave PAW DFT in our DFT code, with a cutoff of 540 eV (around which the plane waves fade out), the Γ point alone, Gaussian smearing of 0.01 eV and a dipole correction. Each gas is one molecule in a box, at the same cutoff. Structures were converged on r²SCAN+rVV10's own forces, to 0.03 eV/Å unless a doubt says otherwise, by our optimiser, in which a learned potential only chooses the next point. Each energy is then a single point with a search for lower electronic states, magnetic ones included. The values in HSE06-D3(BJ), rev-vdW-DF2 and RPBE are such single points on r²SCAN+rVV10's structures, and not those methods' own minima or saddles. RPBE has no dispersion term, so can put a state that dispersion binds, as it does a large adsorbed molecule, far too high. The values on a finer k-mesh are single points on the same structures. VASP 6.6.1 repeated r²SCAN+rVV10's single points, with its own PAW datasets and a cutoff of 600 eV.", "search": "Paths were searched with the potential PET-MAD (PET-MAD-S 1.6, learned from r²SCAN without spin), with D3(BJ) added. From 4 choices of reacting atoms it relaxed 336 poses with the bonds half made, tried to climb from 56 of them to saddles, and drove the bonds from 30 other starts, and found 39 paths, repeats included. A second learned potential made 187 further searches for saddles and relaxed 200 poses of the adsorbed gas. 3 of the lowest paths were then tried in DFT. The record gives one that runs downhill from the gas if there is one, and otherwise the lowest, preferring those without side reactions. A lower path, or another reaction altogether, may exist. Any barrier between the gas and the path's start wasn't searched for in DFT.", "clusters": "A value “on a cluster” is the slab's in HSE06-D3(BJ), plus the named method's less HSE06-D3(BJ)'s on C6H24AlCl4MoO3Si2, which is cut from each structure around the reacting atoms, with H on its 7 cut bonds. A gas is its own cluster. Those runs are our DFT code's, all-electron and scalar-relativistic, with the functionals in x2c-TZVPPall with added diffuse functions, and with no counterpoise correction. Whatever the cluster leaves out, such as most of a molecule's binding by dispersion, stays the hybrid's. As a test of the cut, the change from r²SCAN+rVV10 to HSE06-D3(BJ) in the reaction energy differs by 0.01 eV between cluster and slab, or 1% of that value.", "warnings": "The optimiser's points go through the program's interface for dynamics, which can warn of a trajectory's energy whenever the search jumps to an unrelated structure. A real change of electronic state at a given structure shows against its single point, and is then listed as a doubt."}, "known_errors": ["This sort of step hasn't been checked against measurements. Where 17 of our saddles' energies from the gas were set against experiments, mostly for small molecules on silicon and metals, r²SCAN+rVV10 was off by 0.38 eV on average (70% of their mean size), and too low in 16. On the same structures the error was 0.30 eV (55%) in rev-vdW-DF2, 0.28 eV (51%) in RPBE.", "In 97 random steps of this kind, searched with one potential, a second search with twice the tries found a path more than 0.1 eV lower, or one with no barrier, in 16, where barriers averaged 0.9 eV. Three slower ones hadn't ended, and neither search can find a mechanism that wasn't among its routes.", "On our structures, mostly of non-metals, VASP's single points repeated 133 of r²SCAN+rVV10's barriers to 0.008 eV on average (1% of their mean size), and 159 reaction energies to 0.012 eV (1%). A finer k-mesh moved such values by under 0.01 eV on average (under 1%), and by 0.17 eV at most.", "Energies are electronic ones, extrapolated to no smearing, with no zero-point, thermal or entropy terms and no spin–orbit coupling. They hold for this slab and coverage, and the slab's size wasn't varied for this case."], "reacting_bonds": {"site_and_mechanism": "through a ring of four atoms", "bonds_to_form": ["Mo112–C119", "Al117–Cl114"], "bonds_to_break": ["C119–Al117"], "bonds_free_to_break_or_stay": ["Mo112–Cl114"]}, "outcome": "No barrier was found along this path. DFT followed it downhill to the reacted state. It starts 0.00 eV above the reactants apart, with the gas's nearest atom 4.0 Å from one of the surface's. The gas can also stay whole, as the adsorbed complex, and the barrier from that is unknown. The path's largest rise is from the path's end to the products apart.", "values": [{"quantity": "barrier from the path's start to its end", "definition": "No saddle was found, in r²SCAN+rVV10. The other methods didn't test that.", "eV": {"r²SCAN+rVV10": 0.0}}, {"quantity": "largest rise", "definition": "Each method's own largest rise from one state to a later one, between the reactants and the products, among the states that it calculated, but for the adsorbed complex. In r²SCAN+rVV10 it's from the path's end to the products apart.", "eV": {"r²SCAN+rVV10": 1.35, "HSE06-D3(BJ)": 1.32, "rev-vdW-DF2": 1.16, "RPBE": 0.0, "ωB97M-V on a cluster": 1.36, "r²SCAN+rVV10 on a finer k-mesh": 1.35, "r²SCAN+rVV10 in VASP": 1.37}, "agreement": "The slab's 3 methods with dispersion span 0.19 eV, or 14% of r²SCAN+rVV10's value."}, {"quantity": "adsorption energy"}, {"quantity": "reaction energy", "definition": "The energy of the products apart less that of the reactants apart. It's negative where the step releases energy. The surface after was relaxed from this path's end, and may not be in its lowest form.", "eV": {"r²SCAN+rVV10": -1.04, "HSE06-D3(BJ)": -1.06, "rev-vdW-DF2": -0.87, "RPBE": -0.65, "ωB97M-V on a cluster": -1.16, "r²SCAN+rVV10 on a finer k-mesh": -1.04, "r²SCAN+rVV10 in VASP": -1.04}, "agreement": "The slab's 3 methods with dispersion agree on the sign, and span 0.19 eV, or 18% of r²SCAN+rVV10's value. RPBE, without dispersion, has the same sign as r²SCAN+rVV10."}, {"quantity": "reaction energy to the lowest product found", "definition": "The same equation's energy, to the lowest product of a separate search over sites and conformers, which a learned potential proposed and DFT relaxed. No path to that product was calculated. This case's series take this value. Its route or site, before it relaxed: through a ring of four atoms. In it Mo112 is bonded to O98, C119, Cl115, Cl114 and Cl113; C119 is bonded to H124, H123, C118 and Mo112.", "eV": {"r²SCAN+rVV10": -1.09, "HSE06-D3(BJ)": -1.09, "rev-vdW-DF2": -0.94, "RPBE": -0.73, "r²SCAN+rVV10 on a finer k-mesh": -1.09, "r²SCAN+rVV10 in VASP": -1.1}, "agreement": "The slab's 3 methods with dispersion agree on the sign, and span 0.15 eV, or 14% of r²SCAN+rVV10's value. RPBE, without dispersion, has the same sign as r²SCAN+rVV10."}, {"quantity": "reaction energy before anything leaves", "definition": "The energy of the path's end less that of the reactants apart.", "eV": {"r²SCAN+rVV10": -2.39, "HSE06-D3(BJ)": -2.38, "rev-vdW-DF2": -2.03, "RPBE": -0.49, "ωB97M-V on a cluster": -2.52, "r²SCAN+rVV10 on a finer k-mesh": -2.39, "r²SCAN+rVV10 in VASP": -2.41}, "agreement": "The slab's 3 methods with dispersion agree on the sign, and span 0.36 eV, or 15% of r²SCAN+rVV10's value. RPBE, without dispersion, has the same sign as r²SCAN+rVV10."}, {"quantity": "desorption energy of what leaves", "definition": "The energy of the products apart less that of the path's end. It includes the surface's relaxation afterwards, and no barrier to it was searched for.", "eV": {"r²SCAN+rVV10": 1.35, "HSE06-D3(BJ)": 1.32, "rev-vdW-DF2": 1.16, "RPBE": -0.16, "ωB97M-V on a cluster": 1.36, "r²SCAN+rVV10 on a finer k-mesh": 1.35, "r²SCAN+rVV10 in VASP": 1.37}, "agreement": "The slab's 3 methods with dispersion agree on the sign, and span 0.19 eV, or 14% of r²SCAN+rVV10's value. RPBE, without dispersion, has the opposite sign to r²SCAN+rVV10."}], "notes": ["rev-vdW-DF2's values are less sure, since the program warned of the adsorbed complex (changed spin).", "ωB97M-V on a cluster gave no energy for the adsorbed complex. A closed shell or a doublet on the cluster can't stand for the slab's spin.", "r²SCAN+rVV10 on a finer k-mesh's values are less sure, since the program warned of the adsorbed complex (changed spin)."], "states": {"about": "All of these are r²SCAN+rVV10's, unless a key names another method. An atom's number is its place in the cell, and a bonded neighbour is any atom within about 1.3 times the sum of the covalent radii, which at a saddle can be a mere contact. Energies count from the surface before the step, with any arriving gas far away. Stiff vibrations are the harmonic ones above 1300 cm⁻¹, of the atoms around the reacting bonds alone. Atoms' moments are Hirshfeld's. A slab's gap and edges are those of the whole thin slab at its k-points, surface states and underside included, so they aren't the material's own. Where a molecule has no bound empty level, its LUMO is a state of its box. The dipole is the whole cell's, and is positive where its positive end is on top.", "in_order": [{"state": "the surface before the step", "is": "a minimum", "lengths_Å": {"Mo112–Cl114": 2.29}, "bonded_neighbours_Å": {"Mo112": "O98 1.79, Cl115 2.25, Cl116 2.25, Cl114 2.29, Cl113 2.39", "Cl114": "Mo112 2.29"}, "bader_charges_e": {"Mo112": 2.23, "Cl114": -0.43}, "moments_muB": {"cell": 1.0, "Mo112": 0.78}, "gap_eV": {"r²SCAN+rVV10": 0.9, "HSE06-D3(BJ)": 2.12}, "band_edges_from_the_vacuum_eV": {"r²SCAN+rVV10": {"highest_filled": -6.77, "lowest_empty": -5.87}, "HSE06-D3(BJ)": {"highest_filled": -7.68, "lowest_empty": -5.55}}, "dipole_e_Å": -0.21}, {"state": "the arriving gas", "is": "a molecule of AlC₆H₁₅", "lengths_Å": {"C119–Al117": 1.96}, "bonded_neighbours_Å": {"Al117": "C126 1.96, C133 1.96, C119 1.96", "C119": "H124 1.10, H123 1.10, C118 1.53, Al117 1.96"}, "bader_charges_e": {"Al117": 2.32, "C119": -0.7}, "homo_lumo_gap_eV": {"r²SCAN+rVV10": 5.07, "HSE06-D3(BJ)": 5.74}}, {"state": "the adsorbed complex", "is": "a minimum off the path, the lowest that was found with the gas whole, which may lie at another site", "lengths_Å": {"C119–Al117": 1.96, "Al117–O105": 1.88, "Al117–Si81": 3.2}, "bonded_neighbours_Å": {"Si81": "O85 1.60, O78 1.60, O57 1.60, O105 1.67", "O105": "H102 1.02, Si81 1.67, Al117 1.88", "Al117": "O105 1.88, C119 1.96, C126 1.97, C133 2.26", "C119": "H123 1.10, H124 1.10, C118 1.53, Al117 1.96"}, "bader_charges_e": {"Si81": 3.35, "O105": -1.57, "Al117": 2.36, "C119": -0.69, "sum over the atoms from the gas": 0.92}, "moments_muB": {"cell": 1.0, "Mo112": 1.6, "C133": -0.51, "Al117": -0.11, "Cl114": 0.11}, "gap_eV": {"r²SCAN+rVV10": 0.89, "HSE06-D3(BJ)": 1.96}, "dipole_e_Å": -0.19, "other_bonds_since_the_reactants": "O105–Al117 formed"}, {"state": "the path's start", "is": "no minimum, but the point from which DFT's free relaxation began, as the potential's search placed it", "energy_eV": 0.0, "lengths_Å": {"Mo112–C119": 5.89, "Al117–Cl114": 5.55, "C119–Al117": 1.96, "Mo112–Cl114": 2.29}}, {"state": "the path's end", "is": "a minimum", "energy_eV": -2.39, "lengths_Å": {"Mo112–C119": 2.14, "Al117–Cl114": 2.28, "C119–Al117": 3.77, "Mo112–Cl114": 2.72}, "bonded_neighbours_Å": {"Mo112": "O98 1.85, C119 2.14, Cl116 2.31, Cl115 2.33, Cl113 2.34, Cl114 2.72", "Cl114": "Al117 2.28, Mo112 2.72", "Al117": "C133 1.95, C126 1.96, O108 1.96, Cl114 2.28", "C119": "H123 1.09, H124 1.12, C118 1.50, Mo112 2.14"}, "bader_charges_e": {"Mo112": 2.12, "Cl114": -0.75, "Al117": 2.4, "C119": -0.26}, "moments_muB": {"cell": 1.0, "Mo112": 0.85}, "gap_eV": {"r²SCAN+rVV10": 1.06, "HSE06-D3(BJ)": 2.13}, "dipole_e_Å": -0.04, "other_bonds_since_the_reactants": "O108–Al117 formed"}, {"state": "the surface after the step", "is": "a minimum", "lengths_Å": {"Mo112–C119": 2.13}, "bonded_neighbours_Å": {"Mo112": "O98 1.81, C119 2.13, Cl116 2.30, Cl113 2.31, Cl115 2.31", "C119": "H123 1.09, H124 1.09, C118 1.52, Mo112 2.13"}, "bader_charges_e": {"Mo112": 2.1, "C119": -0.25}, "moments_muB": {"cell": 1.0, "Mo112": 0.82}, "gap_eV": {"r²SCAN+rVV10": 1.35, "HSE06-D3(BJ)": 2.59}, "band_edges_from_the_vacuum_eV": {"r²SCAN+rVV10": {"highest_filled": -6.3, "lowest_empty": -4.94}, "HSE06-D3(BJ)": {"highest_filled": -7.16, "lowest_empty": -4.56}}, "dipole_e_Å": -0.06}, {"state": "the leaving gas", "is": "a molecule of AlC₄H₁₀Cl", "lengths_Å": {"Al117–Cl114": 2.11}, "stiff_vibrations_per_cm": [1428, 1433, 2983, 2986, 3013, 3015], "bonded_neighbours_Å": {"Cl114": "Al117 2.11", "Al117": "C133 1.95, C126 1.95, Cl114 2.11"}, "bader_charges_e": {"Cl114": -0.84, "Al117": 2.34}, "homo_lumo_gap_eV": {"r²SCAN+rVV10": 5.24, "HSE06-D3(BJ)": 5.93}}]}, "structures": {"about": "Positions in Å of the reacting groups and the atoms that hold them, with the vacuum along +z. The slab is periodic in its plane, so two bonded atoms may be printed a cell apart. The minima and saddles are r²SCAN+rVV10's.", "the path's end": "O98 1.31 11.01 13.89; O108 -0.51 5.60 14.36; Mo112 1.23 10.92 15.74; Cl113 2.59 12.77 16.19; Cl114 -0.22 8.75 14.97; Cl115 3.09 9.56 16.05; Cl116 -0.65 12.26 15.95; Al117 0.22 6.69 15.82; C118 -0.88 10.00 18.08; C119 0.52 10.02 17.54; H120 -0.90 9.51 19.06; H121 -1.31 11.00 18.17; H122 -1.53 9.42 17.42; H123 1.04 9.08 17.70; H124 1.15 10.83 18.01; C125 -2.56 6.38 16.81; C126 -1.08 6.33 17.23; H127 -2.82 5.53 16.17; H128 -3.24 6.32 17.67; H129 -2.80 7.29 16.26; H130 -0.91 7.07 18.03; H131 -0.86 5.36 17.70; C132 2.27 4.70 16.14; C133 2.11 6.22 15.95; H134 1.76 4.36 17.05; H135 1.85 4.14 15.31; H136 3.32 4.41 16.22; H137 2.67 6.55 15.07; H138 2.56 6.75 16.79"}, "run_times": ["search for the lowest product with the learned potential PET-MAD and D3(BJ), 2 runs (118 to 138 atoms): 489 to 513 s each on 16 vCPUs (AMD EPYC).", "first guesses at the step's saddles with the learned potential PET-MAD and D3(BJ), 3 runs (118 to 138 atoms): 335 to 672 s each on 16 vCPUs (AMD EPYC, Intel Xeon).", "relaxations with a learned potential, and not DFT, 4 runs (116 to 138 atoms): 19 to 39 s each on one shared H100.", "checks of the proposed structures with the learned potential PET-MAD and D3(BJ), 4 runs (118 to 138 atoms): 42 to 1,416 s each on 8 vCPUs (AMD EPYC, Intel Xeon).", "r²SCAN+rVV10 relaxation in our DFT code, with the learned potential PET-MAD choosing the steps, 19 runs (112 to 138 atoms): 25 to 1,197 s each on 16 vCPUs (AMD EPYC, Intel Xeon).", "r²SCAN+rVV10 single point in our DFT code, with a search for lower electronic states, 24 runs (112 to 138 atoms): 40 to 421 s each on 16 vCPUs (AMD EPYC, Intel Xeon).", "r²SCAN+rVV10 relaxation of a molecule in our DFT code, with the learned potential PET-MAD choosing the steps, 4 runs (6 to 22 atoms): 52 to 64 s each on 8 vCPUs (AMD EPYC, Intel Xeon).", "r²SCAN+rVV10 single point of a molecule in our DFT code, with a search for lower electronic states, 7 runs (6 to 22 atoms): 37 to 136 s each on 8 vCPUs (AMD EPYC, Intel Xeon).", "search for the step's paths with the learned potential PET-MAD and D3(BJ), 2 runs (138 atoms): 10,484 to 12,514 s each on 16 vCPUs (AMD EPYC).", "searches for saddles and their ends with a learned potential, and not DFT, 6 runs (138 atoms): 13 to 137 s each on one shared H100.", "r²SCAN+rVV10 search for saddles and their ends in our DFT code, with the learned potential PET-MAD choosing the steps, 2 runs (138 atoms): 17,511 to 30,461 s each on 16 vCPUs (AMD EPYC, Intel Xeon).", "rev-vdW-DF2 single point of a molecule in our DFT code, with a search for lower electronic states, 3 runs (16 to 22 atoms): 24 to 139 s each on 8 vCPUs (AMD EPYC, Intel Xeon).", "RPBE single point of a molecule in our DFT code, with a search for lower electronic states, 3 runs (16 to 22 atoms): 15 to 76 s each on 8 vCPUs (AMD EPYC, Intel Xeon).", "HSE06-D3(BJ) single point of a molecule in our DFT code, with a search for lower electronic states (22 atoms): 9 s on one H200.", "HSE06-D3(BJ) single point of a molecule in our DFT code, with a search for lower electronic states, 2 runs (16 atoms): 35 to 181 s each on 8 vCPUs (AMD EPYC, Intel Xeon).", "rev-vdW-DF2 single point in our DFT code, with a search for lower electronic states, 3 runs (116 to 122 atoms): 90 to 113 s each on 16 vCPUs (AMD EPYC).", "RPBE single point in our DFT code, with a search for lower electronic states, 3 runs (116 to 122 atoms): 57 to 70 s each on 16 vCPUs (AMD EPYC, Intel Xeon).", "HSE06-D3(BJ) single point in our DFT code, with a search for lower electronic states, 2 runs (116 to 122 atoms): 16 to 19 s each on one H200.", "r²SCAN+rVV10 force constants by finite differences in our DFT code, 5 runs (116 to 138 atoms): 836 to 6,604 s each on 16 vCPUs (AMD EPYC, Intel Xeon).", "r²SCAN+rVV10 force constants by finite differences in our DFT code, 3 runs (16 to 22 atoms): 207 to 1,080 s each on 8 vCPUs (AMD EPYC, Intel Xeon).", "HSE06-D3(BJ) single point in our DFT code, with a search for lower electronic states (122 atoms): 658 s on 16 vCPUs (Intel Xeon).", "rev-vdW-DF2 single points on 3 structures in our DFT code, with a search for lower electronic states (138 atoms): 1,197 s on 16 vCPUs (Intel Xeon).", "RPBE single points on 3 structures in our DFT code, with a search for lower electronic states (138 atoms): 192 s on 16 vCPUs (AMD EPYC).", "HSE06-D3(BJ) single points on 3 structures in our DFT code, with a search for lower electronic states (138 atoms): 1,025 s on 16 vCPUs (AMD EPYC).", "r²SCAN+rVV10 single points on 3 structures in our DFT code, with a search for lower electronic states (138 atoms): 936 s on 16 vCPUs (AMD EPYC).", "single points of a molecule or a capped cluster in HSE06-D3(BJ), ωB97M-V, r²SCAN+rVV10, in a triple-zeta basis, in our DFT code, 4 runs (16 to 25 atoms): 12 to 327 s each on 8 vCPUs (AMD EPYC, Intel Xeon).", "single points of a molecule or a capped cluster in HSE06-D3(BJ), ωB97M-V, r²SCAN+rVV10, in a triple-zeta basis, in our DFT code (41 atoms): 301 s on 16 vCPUs (Intel Xeon)."]}